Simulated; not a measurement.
{"formula": "Mg2ZnSi", "space_group": "Amm2", "property": "Bader charges", "method": {"name": "r²SCAN, with Bader's analysis of the density", "program": "our DFT code", "known_error": "In our tests on over 100 crystals, our DFT code's and VASP's mean charges of an element differed by 0.01 e in the median, and by about 0.3 e at most, in perchlorates, where our DFT code's match a calculation with all the electrons."}, "notes": ["A Bader charge is not an oxidation state: in a salt it's usually smaller, and in an alloy it also counts how the atoms share the space.", "Our own script averages the atoms' charges, and gives any maximum of the density on a bond between two like atoms of a non-metal or metalloid to those atoms.", "Electrons between the atoms, as in an electride, count as an atom's unless the density has a maximum there."], "values": {"mean_charges_e": {"Mg": 1.55, "Zn": -1.27, "Si": -1.83}, "mean_basin_volumes_Å3": {"Mg": 7.0, "Zn": 27.9, "Si": 32.9}}, "structure": {"cell": {"a": 3.983, "b": 3.945, "c": 9.535}, "sites": [["Mg", "2a", 0, 0, 0], ["Mg", "2b", 0.5, 0, 0.2869], ["Zn", "2a", 0, 0, 0.7155], ["Si", "2b", 0.5, 0, 0.5727]], "relaxed_in": "r²SCAN", "starting_structure": "a calculated one from the Alexandria database"}, "ground_state": {"method": "r²SCAN", "program": "our DFT code", "energy_above_hull_meV_per_atom": 105, "magnetic_order": "none"}, "run_times": {"this_property": ["Our DFT code, r²SCAN single point with Bader charges (4 atoms, 3,024 k-points): 59 s on 4 vCPUs (Intel Xeon)."]}}